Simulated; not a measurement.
{"formula": "Bi2SeS2", "space_group": "R-3m", "property": "band gap", "method": {"name": "HSE06, without phonons or spin–orbit coupling, but for the values that name the coupling", "program": "dft", "known_error": "In our tests on 56 compounds of Tl, Pb or Bi, HSE06 without spin–orbit coupling missed the measured gap by 0.5 eV on average, and was usually too wide."}, "notes": ["The change that spin–orbit coupling makes to the gap is from HSE06 made self-consistent with it.", "The gap with the coupling is the one to compare with measurement.", "In our tests on 16 gaps under 4 eV, HSE06 with the coupling was 0.2 eV narrower than measured on average, and it can be 1 eV narrower in an ionic crystal.", "The remaining notes are on the crystal's structure and ground state.", "The ground state's two gaps alone don't show whether spin–orbit coupling has inverted the bands."], "structure": {"cell": {"a": 4.065, "c": 28.453}, "sites": [["Bi", "6c", 0, 0, 0.4027], ["Se", "3a", 0, 0, 0], ["S", "6c", 0, 0, 0.2147]], "relaxed_in": "r²SCAN+rVV10", "starting_structure": "a calculated one from the Alexandria database"}, "values": {"band_gap_eV": 1.35, "gap_type": "direct", "valence_top_at": "Γ", "conduction_bottom_at": "Γ", "least_direct_gap_eV": 1.35, "band_gap_with_spin_orbit_eV": 0.61, "least_direct_gap_with_spin_orbit_eV": 0.61}, "ground_state": {"method": "r²SCAN+rVV10", "program": "dft", "energy_above_hull_meV_per_atom": 42, "band_gap_eV": 1.06, "band_gap_with_spin_orbit_eV": 0.37, "magnetic_order": "none"}, "run_times": {"this_property": ["HSE06 single point with band energies (5 atoms, 121 k-points, bands at 5 k-points): 58 s on 16 vCPUs (AMD EPYC).", "HSE06+SOC single point (5 atoms, 121 k-points): 73 s on 16 vCPUs (AMD EPYC).", "Together these used 35 vCPU-minutes."]}}